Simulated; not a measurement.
{"formula": "C18H30CoN8O10", "space_group": "P-1", "property": "magnetic ordering temperature, exchange couplings and magnons", "method": {"name": "r²SCAN+rVV10 fit to collinear orders' energies, with a classical Monte Carlo", "program": "The DFT code and UppASD 6.0.2", "known_error": "On insulators in our tests, it came within a quarter of the measured ordering temperature for 8 of 17, and was mostly too high."}, "notes": ["These values belong to the calculated collinear order, which may well not be the real one, and another order would have others.", "The couplings are from the energies of collinear orders, with the relaxed crystal held. 12 runs were made, in cells of up to 134 atoms. The k-meshes have 12 points.", "The remaining notes are on the crystal's structure and ground state.", "Without a U, the gap in r²SCAN+rVV10 of a compound with moments on an open d shell can be several times too narrow.", "r²SCAN+rVV10 can choose the wrong magnetic order, or give one to a crystal that really has none."], "caution": "The crystal's structure or ground state is in some doubt; see the notes after the results.", "values": {"curie_temperature_K": null}, "structure": {"cell": {"a": 7.74, "b": 8.722, "c": 9.939, "alpha": 66.25, "beta": 70.4, "gamma": 81.76}, "sites": [["Co", "1a", 0, 0, 0], ["C", "2i", 0.0661, 0.3901, 0.169], ["C", "2i", 0.1042, 0.5347, 0.7881], ["C", "2i", 0.1092, 0.3614, 0.8286], ["C", "2i", 0.2021, 0.6607, 0.0494], ["C", "2i", 0.2045, 0.968, 0.3927], ["C", "2i", 0.2209, 0.4891, 0.0888], ["C", "2i", 0.2547, 0.3963, 0.4473], ["C", "2i", 0.2696, 0.6344, 0.7097], ["C", "2i", 0.4044, 0.9663, 0.3037], ["O", "2i", 0.1222, 0.2973, 0.5215], ["O", "2i", 0.1345, 0.0168, 0.7737], ["O", "2i", 0.252, 0.0296, 0.0195], ["O", "2i", 0.4515, 0.8782, 0.2213], ["O", "2i", 0.4851, 0.9485, 0.6868], ["N", "2i", 0.0389, 0.7347, 0.0897], ["N", "2i", 0.2371, 0.5614, 0.4054], ["N", "2i", 0.4276, 0.3305, 0.4073], ["N", "2i", 0.4267, 0.5669, 0.6682], ["H", "2i", 0.0749, 0.2565, 0.1952], ["H", "2i", 0.1245, 0.1206, 0.6866], ["H", "2i", 0.1084, 0.6109, 0.4335], ["H", "2i", 0.1218, 0.0017, 0.3149], ["H", "2i", 0.1623, 0.8419, 0.476], ["H", "2i", 0.1754, 0.054, 0.4523], ["H", "2i", 0.2389, 0.299, 0.7964], ["H", "2i", 0.2686, 0.9891, 0.7482], ["H", "2i", 0.2541, 0.7678, 0.6883], ["H", "2i", 0.3038, 0.9536, 0.1007], ["H", "2i", 0.3185, 0.7438, 0.9818], ["H", "2i", 0.3545, 0.4341, 0.0527], ["H", "2i", 0.3464, 0.6381, 0.3408], ["H", "2i", 0.359, 0.0678, 0.9239], ["H", "2i", 0.44, 0.21, 0.4106]], "relaxed_in": "r²SCAN+rVV10", "starting_structure": "a measured one from the Crystallography Open Database"}, "ground_state": {"method": "r²SCAN+rVV10", "program": "dft", "energy_above_hull_meV_per_atom": 156, "magnetic_order": "ferromagnetic", "kind_of_order_is_decided_in_this_method": false}, "notes_on_the_results": {"notes": ["They are fitted to E = −Σ J e·e over pairs of unit vectors, so a positive J favours parallel spins. There are 3 couplings, out to 9.9 Å, which take in those of longer bonds. Of the couplings, 1 is too small to tell from none, and taken as none. The fit misses the energies by 0.00 meV per spin, where those energies span 0.03 meV per spin. The spins are Co 3.0 μB, by the orders' net moments.", "No coupling reaches 0.01 meV, so its spins are as good as free, and there are no values.", "The remaining notes are on the crystal's structure and ground state.", "Its volume ends 5% smaller than in the measured structure from which it began. The calculation leaves out thermal and zero-point expansion.", "The magnetic order is undecided, since the lowest states are too close to rank with confidence. The spins lie 7.7 Å or more apart and hardly couple, so they would be paramagnetic at all but the lowest temperatures."]}, "run_times": {"this_property": ["r²SCAN+rVV10 single point, 12 runs (134 atoms, 12 k-points, spin-polarised): 25 s to 1.9 min each on 16 vCPUs, summing to 10 min."]}}